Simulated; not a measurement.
{"formula": "LiYAuGa", "space_group": "F-43m", "property": "refractive index and optical absorption", "method": {"name": "r²SCAN by independent particles, moved to HSE06's gap, without excitons, local fields, phonons or spin–orbit coupling", "program": "dft", "known_error": "In our tests on 54 crystals with direct gaps over 1.2 eV, it missed the refractive index measured below the gap by 3% on average, while Abbe numbers were about a quarter too high, and absorption near the edge was often only half the measured."}, "notes": ["Coordinates of k are in the reciprocal axes of the conventional cell.", "The remaining notes are on the crystal's structure and ground state.", "In an intermetallic compound, boride, carbide or silicide of a transition metal, the gap in r²SCAN can be too wide as well as too narrow."], "caution": "Some of these results are doubtful; see the notes after them.", "structure": {"cell": {"a": 6.633}, "sites": [["Li", "4a", 0, 0, 0], ["Y", "4c", 0.25, 0.25, 0.25], ["Au", "4b", 0.5, 0.5, 0.5], ["Ga", "4d", 0.75, 0.75, 0.75]], "relaxed_in": "r²SCAN", "starting_structure": "a calculated one from the Open Quantum Materials Database"}, "values": {"refractive_index_at_long_wavelengths": 4.56, "electronic_permittivity": 20.8, "refractive_index_at_589_nm": 4.64, "abbe_number": null, "onset_of_direct_absorption_at_1_per_μm_eV": 1.41, "onset_above_band_gap_eV": 0.99, "onset_of_direct_absorption_at_10_per_μm_eV": 1.44, "direct_absorption_at_589_nm_per_μm": 65, "efficiency_of_an_ideal_solar_cell_0.5_μm_thick_by_direct_absorption_percent": 4.7}, "ground_state": {"method": "r²SCAN", "program": "dft", "energy_above_hull_meV_per_atom": 44, "magnetic_order": "none"}, "notes_on_the_results": {"notes": ["Every transition is moved up by 0.15 eV, which makes the least direct gap 1.41 eV, as in HSE06. The band gap in HSE06 is 0.42 eV, and without phonons nothing is absorbed between the two.", "The transition across r²SCAN's least direct gap, at a point near k = (0.29, 0.29, 0), is allowed: its Kane energy 2|p|²/m is 2.79 eV, as a mean over polarisations.", "Up to 8 eV, the mean ε₂, smoothed by 0.1 eV, has peaks of 33 at 1.7 eV and 21 at 4.1 eV.", "Light of 589 nm lies above the direct gap, so the index there is the real part of a complex one, which we haven't tested and which can change fast with the wavelength. The index doesn't rise from 656 nm to 486, where it is 5.22 and 4.05, so it has no Abbe number.", "Sunlight (AM1.5G) offers 66.8 mA/cm² above the band gap of 0.42 eV, of which a film 500 nm thick on a mirror, with no reflection at its front, absorbs 32.4 by direct transitions. With only the radiative loss of a perfect absorber with that gap, a film's efficiency would be 4.7%. With so indirect a gap a real film also absorbs with a phonon's help, as silicon does, and could be far more efficient.", "The onsets share the error of HSE06's gap. In our tests on 27 semiconductors to which it gave under 1 eV, HSE06 missed the measured gap by 0.2 eV on average."]}, "run_times": {"this_property": ["HSE06 single point with band energies (4 atoms, 6×6×6 k-mesh, bands at 2 k-points): 21 s on 16 vCPUs (Intel Xeon).", "r²SCAN single point with independent-particle optics (4 atoms, 432 k-points, 44 bands, k·p interpolation between the k-points): 17 s on 4 vCPUs (Intel Xeon).", "r²SCAN single point with independent-particle optics (4 atoms, 432 k-points, 1 k-point for the optics, 12 empty bands): 8 s on 4 vCPUs (Intel Xeon).", "Together these used 7.3 vCPU-minutes."]}}